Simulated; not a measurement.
{"formula": "AlTi4Te8", "space_group": "F-43m", "property": "altermagnetism and spin splitting", "method": {"name": "r²SCAN+rVV10", "program": "dft", "known_error": "Its classing of a given order agreed with a second analysis for all 137 antiferromagnets in our tests, so it is as sure as the calculated order and structure."}, "notes": ["The values leave out spin–orbit coupling.", "The remaining notes are on the crystal's structure and ground state.", "r²SCAN+rVV10 can choose the wrong magnetic order, or give one to a crystal that really has none."], "caution": "The crystal's structure or ground state is in some doubt; see the notes after the results.", "values": {"is_altermagnet": false, "largest_spin_moment_within_a_sphere_μB": 0.77, "best_other_order_less_best_altermagnet_meV_per_magnetic_atom": -46}, "structure": {"cell": {"a": 11.261}, "sites": [["Al", "4a", 0, 0, 0], ["Ti", "16e", 0.3917, 0.3917, 0.3917], ["Te", "16e", 0.1346, 0.1346, 0.1346], ["Te", "16e", 0.6304, 0.6304, 0.6304]], "relaxed_in": "r²SCAN+rVV10", "starting_structure": "a calculated one, made by putting other elements into a structure from the Materials Project or the Crystallography Open Database and relaxing it with the learned potential PET-OMat"}, "ground_state": {"method": "r²SCAN+rVV10", "program": "dft", "energy_above_hull_meV_per_atom": 7, "magnetic_order": "antiferromagnetic"}, "notes_on_the_results": {"notes": ["In the calculated order, spins are parallel out to 4.51 Å, and opposed in half of the Ti–Ti pairs at 6.92 Å and in half at 7.96 Å. That leaves out the Ti atoms with smaller moments. The real crystal's pattern can be another.", "It isn't an altermagnet, since a translation takes one spin's atoms to the other's, which makes the two spins' bands the same at every k-point. Of the orders that were searched, the best altermagnet lies 46 meV per magnetic atom higher. That compares the best order of each sort on the structure and k-points of the search's rougher runs, and so leaves out what each gains by relaxing.", "The remaining notes are on the crystal's structure and ground state.", "In its magnetic order, a distortion strains the crystal by up to 0.2% and shifts atoms by up to 0.09 Å, which is averaged out in the structure that is given.", "Calculated moments can open a gap as narrow as this crystal's in one that is really a metal, as r²SCAN's do in TaSe₂, though a real gap may also be wider."]}}